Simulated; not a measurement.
{"title": "Selective deposition: binding and first reactions of Zr(NMe₂)₄ [tetrakis(dimethylamido)zirconium] on bare W(110)", "notation": "A star marks what is bound to the surface. NMe₂ is dimethylamido.", "series": [{"series": "Selective deposition: Zr(NMe₂)₄ [tetrakis(dimethylamido)zirconium] on each surface", "what_changes": "the surface"}, {"series": "Selective deposition: each precursor on bare W(110)", "what_changes": "the precursor"}], "method": {"slab": "The slab was cut from the bulk crystal, with 4 atomic layers. The lowest 2 are held at the bulk's places. For this record DFT relaxed all but the 32 held atoms of the slab's 64 (W₆₄), in a periodic cell of 10.95 by 10.95 Å at 109° (1.13 nm²) that is 30 Å high.", "dft": "Plane-wave PAW DFT, with a cutoff of 510 eV (around which the plane waves fade out), a 3×3 mesh of k-points centred on Γ, Gaussian smearing of 0.2 eV and a dipole correction. Each gas is one molecule in a box, at the same cutoff. Structures were converged on r²SCAN+rVV10's own forces, to 0.03 eV/Å unless a doubt says otherwise, by our optimiser, in which a learned potential only chooses the next point. Each energy is then a single point with a search for lower electronic states, magnetic ones included. The values in optB88-vdW, rev-vdW-DF2 and RPBE are such single points on r²SCAN+rVV10's structures, and not those methods' own minima or saddles. RPBE has no dispersion term, so can put a state that dispersion binds, as it does a large adsorbed molecule, far too high.", "search_for_poses": "Poses of the whole molecule were proposed by the learned potential PET-MAD-S 1.6.0 and another learned potential, from 240 starts and by brief heating. DFT relaxed 6 of the lowest. The bound state is the lowest that stayed whole, of those and of the reactions' own starts, and a lower one may exist.", "search_for_reactions": "The sorts of reaction were chosen by rule, from the molecule's groups and the face's sites. Each was searched with the potential PET-MAD (PET-MAD-S 1.6, learned from r²SCAN without spin), with D3(BJ) added, from many docked starts at a few sites of each kind and from the lowest poses, by climbing from half-made bonds and by driving them. DFT followed the likeliest paths of the likeliest sorts, going by their tops and by how firmly their products are held. A product is its own path's, and a lower one may lie at another site. A saddle has a negative curvature in DFT, and was followed down on both sides. No barrier was searched for between the gas, the bound state and a path's own start. A lower path, or another reaction altogether, may exist.", "warnings": "The optimiser's points go through the program's interface for dynamics, which can warn of a trajectory's energy whenever the search jumps to an unrelated structure. A real change of electronic state at a given structure shows against its single point, and is then listed as a doubt.", "states": "All of these are r²SCAN+rVV10's, unless a key names another method. An atom's number is its place in the cell, and a bonded neighbour is any atom within about 1.3 times the sum of the covalent radii, which at a saddle can be a mere contact. Energies count from the surface before the step, with any arriving gas far away. An imaginary wavenumber is from DFT's curvature along a direction that the optimiser's model gave, so its size is a lower limit. Where a molecule has no bound empty level, its LUMO is a state of its box. A d band's centre is taken from 10 eV below the Fermi level to 5 eV above. The dipole is the whole cell's, and is positive where its positive end is on top. Lists of vibrations hold the other atoms still, and so can give a smaller imaginary one. Positions are those of the molecule and the atoms that hold it, with the vacuum along +z."}, "known_errors": ["This method's transition states missed our check against measurements: r²SCAN+rVV10 put 18 of 19, mostly of small molecules on silicon and metals, lower against the gas than experiments do, and was off by 0.38 eV on average (76% of their mean size, or 3.7 decades in a rate at 250 °C), and rev-vdW-DF2 by 0.30 eV (59%). A second check judged r²SCAN+rVV10's mean errors by pass marks that we fixed beforehand. Its measurements are mostly of small molecules, and its desorptions mostly of weakly bound ones, near 200 K. The 55 free-energy barriers to desorption from metals were 22% off, mostly too high, which passes, but is no better than guessing one value for all (rev-vdW-DF2 was 30% off, mostly too low, and misses). Without Au and Ag r²SCAN+rVV10's error is 32%, which would miss. The 31 on bare oxides and graphite were 18% off, which passes (rev-vdW-DF2 was 29% off, and misses). The 20 prefactors of desorption were 1.5 decades off, mostly too high, which only just passes, but is no better than guessing one value for all. The 16 free-energy barriers to a first reaction on metals were 26% off, mostly too low, which misses (rev-vdW-DF2 was 26% off, mostly too low, and misses). The 14 free-energy barriers to a layer's decomposition on metals were 51% off, mostly too high, which misses, and is no better than guessing one value for all (rev-vdW-DF2 was 50% off, and misses). The worst was four times too high, in a perfect layer that left its fragments no free site, and 3 more layers gave no value. The 10 chances that a precursor reacts at a collision were 4.2 decades off, too high in 8, which misses, and is no better than guessing one value for all (rev-vdW-DF2 was 4.0 decades off, too high in 8, and misses). About half of those references are our estimates from the dose that saturates a face, whereas the calculation is for its best site. The 12 chances that H₂ or CH₄ reacts at a collision with a metal were 1.6 decades off, too high in 12, which passes (rev-vdW-DF2 was 1.0 decades off, too high in 10, and passes). The 43 full layers' densities were 27% off, which misses. On metals the outcome was right for 42 of 43 molecules that react on heating, and 18 of 27 that leave whole, which misses. Another 5 of its slowest cases hadn't ended. No rate was checked for a precursor of Mo, Ru or Hf, on a native oxide, or for any precursor on a layer.", "In r²SCAN+rVV10, 39 bound states moved by 0.02 eV on average (1% of the binding), and by 0.2 eV at most. The tops of 34 fastest reactions moved by 0.11 eV (11% of the barrier): four were lower by 0.1 to 0.5 eV, and three were higher, the worst by 0.8 and 1.2 eV. Once a slower reaction's top fell by 0.5 eV, which made it the fastest. Both searches share their potentials and their rules for sites, so they can miss the same path.", "Outside the rates, energies are electronic ones, extrapolated to no smearing, with no zero-point, thermal or entropy terms and no spin–orbit coupling. They hold for this slab and coverage, and the slab's size wasn't varied for this case.", "The face is one ideal slab, without steps, defects or impurities other than any that its description names, and it carries one such molecule in each cell.", "These are calculated steps on ideal slabs, and no forecast of whether or where a film grows, even where the methods agree. A rule that we built on such steps called 22 of 50 published cases of selective deposition rightly (44%), where always saying “no selectivity” gets 25."], "binding": {"value": {"quantity": "adsorption energy, which is negative where it binds. With its sign turned it's the barrier to desorption, if none lies in the way of adsorption", "eV": {"r²SCAN+rVV10": -4.17, "optB88-vdW": -3.51, "rev-vdW-DF2": -3.57, "RPBE": -0.32}, "agreement": "The slab's 3 methods with dispersion agree on the sign, and span 0.66 eV, or 16% of r²SCAN+rVV10's value. RPBE, without dispersion, has the same sign as r²SCAN+rVV10."}, "relaxed_poses_above_the_lowest_in_r²SCAN+rVV10_eV": "0.00 (it reacted), 0.52, 0.52, 0.60, 0.82, 0.88. These are the relaxations' own energies, before any search for a lower magnetic state.", "held_by": "3 bonds between its Zr and the face's W and 3 bonds between its N and the face's W", "shortest_distances_Å": {"its Zr to the face's W": 2.99, "its N to the face's W": 2.27}, "its_most_stretched_bond": "Zr–N, by 8%", "states": {"the surface alone": {"bonded_neighbours_Å": {"W49": "10 W at 2.68 to 3.16", "W50": "10 W at 2.68 to 3.16"}, "bader_charges_e": {"W49": -0.06, "W50": -0.06}, "work_function_eV": 4.99, "d_band_centres_from_the_fermi_level_eV": {"W49": -0.2, "W50": -0.2}, "dipole_e_Å": 0.06}, "the free molecule": {"bonded_neighbours_Å": {"Zr65": "N94 2.06, N76 2.06, N67 2.06, N85 2.06"}, "bader_charges_e": {"Zr65": 2.36}, "homo_lumo_gap_eV": {"r²SCAN+rVV10": 4.13}}, "the bound molecule": {"bonded_neighbours_Å": {"W49": "N94 2.27, 10 W at 2.76 to 3.21, Zr65 2.99", "W50": "N76 2.30, 10 W at 2.74 to 3.25, Zr65 3.09", "Zr65": "N85 2.09, N67 2.18, N76 2.18, N94 2.21, C84 2.82, W49 2.99, W50 3.09, W61 3.09"}, "bader_charges_e": {"W49": 0.11, "W50": 0.17, "Zr65": 2.14, "sum over the atoms from the gas": -0.42}, "work_function_eV": 3.14, "dipole_e_Å": 1.21}}, "vibrations": {"method": "r²SCAN+rVV10, harmonic, with imaginary wavenumbers written as negative", "moving_atoms": "C8H24N4Zr", "zero_point_energy_less_the_reactants_eV": 0.05, "wavenumbers_per_cm": [3123, 3121, 3100, 3070, 3069, 3061, 3051, 2983, 2981, 2980, 2975, 2974, 2966, 2964, 2951, 2939, 2918, 2905, 2905, 2904, 2797, 2795, 2592, 2584, 1519, 1515, 1510, 1490, 1484, 1483, 1471, 1462, 1456, 1455, 1450, 1449, 1439, 1435, 1434, 1433, 1425, 1422, 1413, 1410, 1404, 1399, 1376, 1357, 1262, 1216, 1212, 1211, 1172, 1142, 1137, 1134, 1128, 1114, 1111, 1102, 1091, 1077, 1075, 1073, 1057, 1026, 1025, 1015, 937, 925, 914, 912, 516, 514, 511, 506, 454, 450, 439, 374, 359, 348, 346, 330, 319, 303, 289, 281, 280, 270, 251, 249, 244, 232, 220, 210, 197, 187, 181, 161, 149, 149, 138, 122, 121, 93, 92, 82, 58, 54, 44]}, "positions_Å": "W49 3.65 5.16 12.77; W50 2.77 7.78 12.80; W61 0.89 5.12 12.80; Zr65 2.40 6.05 15.34; C66 -0.71 5.77 15.57; N67 0.47 5.06 15.07; C68 0.42 3.72 15.67; H69 -1.64 5.35 15.13; H70 -0.80 5.65 16.66; H71 -0.69 6.83 15.31; H72 -0.51 3.21 15.38; H73 0.47 3.78 16.76; H74 1.24 3.09 15.31; C75 3.94 8.69 15.66; N76 2.69 8.19 15.07; C77 1.63 9.07 15.57; H78 3.89 8.63 16.76; H79 4.80 8.12 15.31; H80 4.11 9.74 15.38; H81 0.63 8.70 15.31; H82 1.71 10.09 15.13; H83 1.71 9.20 16.66; C84 1.64 6.59 18.00; N85 2.71 5.83 17.39; C86 3.54 5.24 18.42; H87 0.99 7.05 17.24; H88 2.01 7.42 18.63; H89 0.98 5.97 18.63; H90 4.35 4.66 17.98; H91 3.99 6.01 19.07; H92 2.96 4.57 19.07; C93 4.13 3.40 15.37; N94 4.18 4.79 14.95; C95 5.48 5.31 15.37; H96 3.15 2.95 15.20; H97 4.91 2.79 14.83; H98 4.39 3.28 16.43; H99 5.68 5.10 16.43; H100 6.31 4.78 14.83; H101 5.57 6.38 15.20"}, "reactions": [{"sort": "scission of one of its C–H bonds", "equation": "Zr(NMe₂)₄ → C₈H₂₃N₄Zr* + H*, by C–H scission", "reacting_bonds": {"where_the_path's_search_began": "at a C bonded to three H and one N, over one W atom", "bonds_to_break": ["C84–H89"], "pairs_that_the_search_drew_together": ["H89–W58", "C84–W58"]}, "outcome": "One saddle was found on the path. The product has a lower form, which a learned potential found and DFT relaxed, and the way to it wasn't calculated. The reaction energy is that form's.", "values": [{"quantity": "barrier, from the bound molecule to the highest saddle", "eV": {"r²SCAN+rVV10": 0.39, "optB88-vdW": 0.43, "rev-vdW-DF2": 0.37, "RPBE": 0.41}, "agreement": "The slab's 3 methods with dispersion span 0.06 eV, or 15% of r²SCAN+rVV10's value."}, {"quantity": "energy of the highest saddle, from the reactants apart", "eV": {"r²SCAN+rVV10": -3.78, "optB88-vdW": -3.09, "rev-vdW-DF2": -3.21, "RPBE": 0.09}, "agreement": "The slab's 3 methods with dispersion agree on the sign, and span 0.69 eV, or 18% of r²SCAN+rVV10's value. RPBE, without dispersion, has the opposite sign to r²SCAN+rVV10."}, {"quantity": "reaction energy with all the products on the surface, from the reactants apart", "eV": {"r²SCAN+rVV10": -5.18, "optB88-vdW": -4.19, "rev-vdW-DF2": -4.41, "RPBE": -0.99}, "agreement": "The slab's 3 methods with dispersion agree on the sign, and span 0.99 eV, or 19% of r²SCAN+rVV10's value. RPBE, without dispersion, has the same sign as r²SCAN+rVV10."}], "notes": ["In the potential, 1 of the 43 paths that were found reached the product with no saddle."], "states": [{"state": "the path's start", "is": "a minimum", "energy_eV": -4.17, "lengths_Å": {"C84–H89": 1.13, "H89–W58": 2.25, "C84–W58": 2.9}, "bonded_neighbours_Å": {"W58": "10 W at 2.67 to 3.21", "C84": "H87 1.09, H88 1.10, H89 1.13, N85 1.46", "H89": "C84 1.13"}, "bader_charges_e": {"W58": -0.01, "C84": 0.32, "H89": -0.05, "sum over the atoms from the gas": -0.42}, "work_function_eV": 3.14, "dipole_e_Å": 1.21, "other_bonds_since_the_reactants": "W57–Zr65, W57–N85, W60–Zr65, W60–N94, W61–Zr65 and W61–N67 formed"}, {"state": "the saddle", "is": "a saddle", "energy_eV": -3.78, "lengths_Å": {"C84–H89": 1.48, "H89–W58": 1.82, "C84–W58": 2.44}, "imaginary_wavenumber_per_cm": 1107, "bonded_neighbours_Å": {"W58": "H89 1.82, C84 2.44, 10 W at 2.71 to 3.21", "C84": "H87 1.09, H88 1.10, N85 1.44, W58 2.44", "H89": "W58 1.82"}, "bader_charges_e": {"W58": 0.18, "C84": 0.16, "H89": -0.16, "sum over the atoms from the gas": -0.66}, "work_function_eV": 3.18, "dipole_e_Å": 1.19, "other_bonds_since_the_reactants": "W57–Zr65, W57–N85, W60–Zr65, W60–N94, W61–Zr65 and W61–N67 formed"}, {"state": "the path's end", "is": "a minimum", "energy_eV": -5.02, "lengths_Å": {"C84–H89": 2.73, "H89–W58": 2.03, "C84–W58": 2.28}, "bonded_neighbours_Å": {"W58": "H89 2.03, C84 2.28, 10 W at 2.67 to 3.23", "C84": "H88 1.12, H87 1.12, N85 1.46, W58 2.28, W62 2.52, W57 2.54", "H89": "W54 1.87, W58 2.03, W53 2.03"}, "bader_charges_e": {"W58": 0.29, "C84": -0.14, "H89": -0.5, "sum over the atoms from the gas": -1.28}, "work_function_eV": 3.26, "dipole_e_Å": 1.14, "other_bonds_since_the_reactants": "W53–H89, W54–H89, W57–Zr65, W57–C84, W57–N85, W60–Zr65, W60–N94, W61–Zr65 and 2 more formed"}, {"state": "the settled product", "bonded_neighbours_Å": {"W58": "C84 2.28, 10 W at 2.66 to 3.20", "C84": "H88 1.13, H87 1.13, N85 1.45, W58 2.28, W62 2.42, W57 2.43", "H89": "W53 1.92, W54 2.04, W49 2.05"}, "bader_charges_e": {"W58": 0.16, "C84": -0.16, "H89": -0.51}, "work_function_eV": 3.14, "dipole_e_Å": 1.22}], "vibrations_at_its_top": {"method": "r²SCAN+rVV10, harmonic, with imaginary wavenumbers written as negative", "moving_atoms": "C8H24N4Zr", "zero_point_energy_less_the_reactants_eV": -0.1, "wavenumbers_per_cm": [3135, 3096, 3076, 3076, 3059, 3053, 3026, 2991, 2988, 2986, 2976, 2971, 2970, 2963, 2951, 2940, 2918, 2907, 2905, 2898, 2839, 2834, 2634, 1786, 1512, 1504, 1490, 1481, 1480, 1474, 1459, 1458, 1453, 1453, 1447, 1443, 1437, 1434, 1431, 1428, 1427, 1421, 1415, 1403, 1398, 1378, 1262, 1228, 1215, 1210, 1175, 1147, 1141, 1138, 1135, 1116, 1116, 1109, 1091, 1090, 1077, 1074, 1072, 1027, 1024, 1005, 941, 926, 914, 910, 763, 645, 520, 514, 512, 508, 461, 445, 433, 366, 350, 341, 330, 317, 303, 301, 295, 286, 285, 264, 250, 247, 242, 229, 213, 199, 188, 184, 167, 157, 155, 135, 123, 121, 94, 90, 77, 59, 58, 45, -1107]}, "positions_Å": {"the saddle": "W57 -1.84 5.14 12.74; W58 -2.75 7.75 12.69; W60 -0.94 2.55 12.81; W61 0.93 5.20 12.80; Zr65 -0.66 4.38 15.32; C66 1.28 6.67 15.64; N67 1.28 5.32 15.06; C68 2.45 4.63 15.63; H69 1.25 6.62 16.73; H70 2.17 7.23 15.33; H71 0.41 7.24 15.29; H72 2.46 3.57 15.36; H73 2.47 4.74 16.72; H74 3.39 5.07 15.24; C75 -1.68 5.68 18.23; N76 -0.97 4.79 17.35; C77 -0.04 3.96 18.09; H78 -0.99 6.30 18.82; H79 -2.31 6.36 17.65; H80 -2.32 5.14 18.94; H81 0.56 3.33 17.42; H82 -0.55 3.27 18.78; H83 0.67 4.56 18.68; C84 -2.56 7.05 15.02; N85 -2.45 5.62 14.89; C86 -3.66 5.01 15.42; H87 -1.60 7.56 15.09; H88 -3.16 7.36 15.88; H89 -3.72 7.44 14.20; H90 -3.63 3.92 15.37; H91 -3.84 5.32 16.46; H92 -4.58 5.34 14.87; C93 0.20 1.40 15.62; N94 -0.90 2.21 15.08; C95 -2.12 1.65 15.66; H96 1.18 1.81 15.36; H97 0.12 1.30 16.71; H98 0.17 0.37 15.20; H99 -3.02 2.13 15.26; H100 -2.21 0.58 15.42; H101 -2.12 1.76 16.76", "the settled product": "W49 3.62 5.13 12.75; W53 -4.58 5.15 12.64; W54 -5.49 7.74 12.64; W57 -1.81 5.17 12.82; W58 -2.76 7.78 12.62; W60 -0.91 2.56 12.79; W61 0.98 5.19 12.68; W62 0.00 7.75 12.67; Zr65 0.00 4.37 15.17; C66 2.60 6.40 15.45; N67 2.36 5.16 14.67; C68 2.81 4.05 15.55; H69 3.66 6.54 15.65; H70 2.21 7.28 14.90; H71 2.06 6.38 16.40; H72 2.31 4.09 16.53; H73 3.89 4.11 15.74; H74 2.65 3.08 15.06; C75 -0.18 6.30 17.78; N76 0.05 5.01 17.19; C77 0.43 4.05 18.20; H78 -0.99 6.27 18.53; H79 0.72 6.68 18.30; H80 -0.45 7.04 17.03; H81 0.62 3.06 17.77; H82 -0.35 3.93 18.96; H83 1.35 4.35 18.73; C84 -1.55 7.01 14.39; N85 -1.74 5.66 14.91; C86 -2.85 5.58 15.87; H87 -0.60 7.49 14.76; H88 -2.37 7.68 14.76; H89 -5.83 6.08 13.76; H90 -3.03 4.55 16.16; H91 -2.61 6.16 16.77; H92 -3.77 5.98 15.42; C93 0.05 1.32 15.61; N94 -0.84 2.35 15.05; C95 -2.15 2.14 15.67; H96 1.09 1.49 15.35; H97 -0.06 1.26 16.71; H98 -0.22 0.32 15.22; H99 -2.91 2.79 15.22; H100 -2.48 1.10 15.53; H101 -2.11 2.34 16.76"}}, {"sort": "scission of its Zr–NMe₂ bond", "equation": "Zr(NMe₂)₄ → Zr(NMe₂)₃* + NMe₂*", "reacting_bonds": {"where_the_path's_search_began": "with the molecule's Zr brought to a W atom bonded to ten W, and its N to a W atom bonded to ten W", "bonds_to_break": ["Zr65–N67"], "pairs_that_the_search_drew_together": ["Zr65–W62", "N67–W61"]}, "outcome": "One saddle was found on the path.", "doubts": ["Some of these results are doubtful; see the notes after them."], "values": [{"quantity": "barrier, from the bound molecule to the highest saddle", "eV": {"r²SCAN+rVV10": 0.45, "optB88-vdW": 0.39, "rev-vdW-DF2": 0.41, "RPBE": 0.31}, "agreement": "The slab's 3 methods with dispersion span 0.06 eV, or 13% of r²SCAN+rVV10's value."}, {"quantity": "energy of the highest saddle, from the reactants apart", "eV": {"r²SCAN+rVV10": -3.72, "optB88-vdW": -3.12, "rev-vdW-DF2": -3.16, "RPBE": 0.0}, "agreement": "The slab's 3 methods with dispersion agree on the sign, and span 0.60 eV, or 16% of r²SCAN+rVV10's value."}, {"quantity": "reaction energy with all the products on the surface, from the reactants apart", "eV": {"r²SCAN+rVV10": -4.42, "optB88-vdW": -3.77, "rev-vdW-DF2": -3.81, "RPBE": -0.59}, "agreement": "The slab's 3 methods with dispersion agree on the sign, and span 0.65 eV, or 15% of r²SCAN+rVV10's value. RPBE, without dispersion, has the same sign as r²SCAN+rVV10."}], "states": [{"state": "the saddle", "is": "a saddle", "energy_eV": -3.72, "lengths_Å": {"Zr65–N67": 3.51, "Zr65–W62": 2.99, "N67–W61": 2.92}, "imaginary_wavenumber_per_cm": 107, "bonded_neighbours_Å": {"W61": "10 W at 2.73 to 3.23, Zr65 2.88", "W62": "N94 2.24, 10 W at 2.75 to 3.20, Zr65 2.99", "Zr65": "N76 2.09, N85 2.18, N94 2.19, W61 2.88, W62 2.99, W50 3.12", "N67": "C68 1.45, C66 1.46, W64 2.06"}, "bader_charges_e": {"W61": -0.21, "W62": 0.19, "Zr65": 1.94, "N67": -1.17, "sum over the atoms from the gas": -0.49}, "work_function_eV": 3.06, "dipole_e_Å": 1.26, "other_bonds_since_the_reactants": "W50–Zr65, W50–N85, W62–N94 and W64–N67 formed"}, {"state": "the path's end", "is": "a minimum", "energy_eV": -4.42, "lengths_Å": {"Zr65–N67": 5.03, "Zr65–W62": 3.1, "N67–W61": 4.43}, "bonded_neighbours_Å": {"W61": "10 W at 2.66 to 3.26, Zr65 2.78", "W62": "N94 2.21, 10 W at 2.73 to 3.25, Zr65 3.10", "Zr65": "N76 2.08, N85 2.18, N94 2.20, C84 2.69, W61 2.78, W62 3.10, W50 3.11, W49 3.53", "N67": "C66 1.47, C68 1.47, W64 2.20, W63 2.24"}, "bader_charges_e": {"W61": -0.38, "W62": 0.27, "Zr65": 1.91, "N67": -1.19, "sum over the atoms from the gas": -0.58}, "work_function_eV": 3.12, "dipole_e_Å": 1.22, "other_bonds_since_the_reactants": "W49–Zr65, W50–Zr65, W50–N85, W61–Zr65, W62–N94, W63–N67 and W64–N67 formed"}], "notes_on_the_results": {"doubts": ["At the path's start Zr65–N67 parted already. No saddle was located for that, and one may lie higher.", "In the saddle the molecule comes within 2.8 Å of its periodic image, so the values are those of a crowded layer."]}}], "rates": {"about": "Rates are by transition-state theory, from each named method's energies on r²SCAN+rVV10's structures, with a value for each temperature. The spread is the range of the methods' logarithms. rev-vdW-DF2 and optB88-vdW are close kin, so their agreement shows little. Gases are ideal, with their translation, rigid rotation, symmetry number and spin. Calculated vibrations are r²SCAN+rVV10's harmonic ones, of the whole molecule and of the surface's light atoms that it engages. A small imaginary one counts as real, and any under 50 cm⁻¹ is raised to that. Estimated vibrations come from a rule of ours, which turns a gas's rigid motions into soft vibrations and is fitted to calculated ones, so their prefactors are only typical ones. On 919 calculated states, most of them outside that fit, it misses the free energy's thermal part by 12% on average (about 13-fold in a rate at 280 °C), and by far more with bulky ligands, so it's shifted to match a like calculated state where there is one. Every site is taken to cover 0.2 nm², to match the calculated one, to ignore its neighbours and to trap each molecule that strikes it while it's empty. Desorption follows from that by detailed balance. “At once” marks a constant over kT/h, about 10¹³ s⁻¹, where this theory fails and no spread is given. A reaction's rate is how fast an unreacted site is converted for good, if that were its only reaction. A product can fall back until its by-product leaves, or until a further step uses it up, which is assumed to take a second. Only the time that a site spends unreacted is counted, so a rate can exceed that step's. An H atom that splits off an arriving molecule on a metal is assumed not to return. The rate includes the wait for a molecule, so it can't exceed the collisions, and methods that all reach that limit may still differ on the barrier. Tunnelling, other conformers and a weakly bound molecule's free gliding are left out, so the spread isn't the whole error. These are single steps on an ideal face, and not rates of growth.", "celsius": [150, 250, 350, 450], "gas_pressure_Pa": 10, "log10_collisions_with_a_site_per_second": [4.2, 4.1, 4.1, 4.1], "the_whole_molecule": {"vibrations": "calculated", "entropy_of_adsorption_J_per_mol_K_at_250_C_and_1_bar": -311, "desorption": {"log10_prefactor_per_second_at_250_C": 24.2, "arrhenius_activation_energy_eV_at_250_C": {"r²SCAN+rVV10": 4.15, "rev-vdW-DF2": 3.55, "optB88-vdW": 3.49}, "log10_rate_constant_per_second": {"r²SCAN+rVV10": [-25.2, -15.7, -9.4, -4.8], "rev-vdW-DF2": [-18.1, -10.0, -4.5, -0.6], "optB88-vdW": [-17.4, -9.4, -4.1, -0.2], "spread": [7.8, 6.3, 5.3, 4.6]}}, "log10_share_of_sites_taken_if_it_did_not_react": {"r²SCAN+rVV10": [0.0, 0.0, 0.0, 0.0], "rev-vdW-DF2": [0.0, 0.0, 0.0, 0.0], "optB88-vdW": [0.0, 0.0, 0.0, 0.0], "spread": [0.0, 0.0, 0.0, 0.0]}}, "reactions": [{"equation": "Zr(NMe₂)₄ → C₈H₂₃N₄Zr* + H*, by C–H scission", "vibrations": "calculated", "over_its_transition_state_from_the_bound_molecule": {"log10_prefactor_per_second_at_250_C": 13.2, "arrhenius_activation_energy_eV_at_250_C": {"r²SCAN+rVV10": 0.28, "rev-vdW-DF2": 0.26, "optB88-vdW": 0.32}, "log10_rate_constant_per_second": {"r²SCAN+rVV10": [9.9, 10.5, 10.9, 11.3], "rev-vdW-DF2": [10.1, 10.7, 11.1, 11.4], "optB88-vdW": [9.4, 10.1, 10.6, 11.0], "spread": [0.7, 0.6, 0.5, 0.4]}}, "log10_reverse_rate_constant_per_second": {"r²SCAN+rVV10": [-3.8, -0.5, 1.7, 3.4], "rev-vdW-DF2": [-1.3, 1.5, 3.4, 4.8], "optB88-vdW": [-0.3, 2.3, 4.1, 5.4], "spread": [3.5, 2.8, 2.4, 2.0]}, "log10_chance_that_a_colliding_molecule_reacts_before_it_leaves": {"r²SCAN+rVV10": [0.0, 0.0, 0.0, 0.0], "rev-vdW-DF2": [0.0, 0.0, 0.0, 0.0], "optB88-vdW": [0.0, 0.0, 0.0, 0.0], "spread": [0.0, 0.0, 0.0, 0.0]}, "log10_rate_per_site_per_second_if_it_were_the_only_reaction": {"r²SCAN+rVV10": [4.2, 4.1, 4.1, 4.1], "rev-vdW-DF2": [4.2, 4.1, 4.1, 4.1], "optB88-vdW": [4.2, 4.1, 4.1, 4.1], "spread": [0.0, 0.0, 0.0, 0.0]}}, {"equation": "Zr(NMe₂)₄ → Zr(NMe₂)₃* + NMe₂*", "note": "By r²SCAN+rVV10 at 250 °C its product mostly falls back, so its rate rests on the assumed further step, and would be higher if that is quicker, as when its parts move apart on the metal or one of them desorbs.", "vibrations": "calculated and estimated", "over_its_transition_state_from_the_bound_molecule": {"log10_prefactor_per_second_at_250_C": 13.6, "log10_rate_constant_per_second": {"r²SCAN+rVV10": [8.1, 9.2, 9.9, 10.4], "rev-vdW-DF2": [8.6, 9.6, 10.2, 10.7], "optB88-vdW": [8.8, 9.7, 10.4, 10.8], "spread": [0.7, 0.5, 0.5, 0.4]}}, "log10_rate_per_site_per_second_if_it_were_the_only_reaction": {"r²SCAN+rVV10": [3.8, 3.2, 2.6, 2.3], "rev-vdW-DF2": [3.7, 3.0, 2.5, 2.2], "optB88-vdW": [3.8, 3.2, 2.7, 2.3], "spread": [0.1, 0.2, 0.2, 0.1]}}]}, "run_times": ["placing of the adsorbate's starts, by geometry alone: 8 s on 4 vCPUs (Intel Xeon).", "relaxations with a learned potential, and not DFT, 2 runs (101 atoms): 1 to 40 s each on one shared H100.", "anneals by molecular dynamics, and relaxations with a learned potential, and not DFT, 3 runs (101 atoms): 28 to 66 s each on one shared H100.", "search for poses with the learned potential PET-MAD-S 1.6.0 and D3 (101 atoms): 1,609 s on 16 vCPUs (Intel Xeon).", "r²SCAN+rVV10 relaxation, with the learned potential PET-MAD choosing the steps, 9 runs (64 to 101 atoms): 95 to 783 s each on 16 vCPUs (AMD EPYC, Intel Xeon).", "r²SCAN+rVV10 single point, with a search for lower electronic states, 10 runs (64 to 101 atoms): 592 to 3,241 s each on 16 vCPUs (AMD EPYC, Intel Xeon).", "r²SCAN+rVV10 relaxation of a molecule in the DFT code, with the learned potential PET-MAD choosing the steps (37 atoms): 55 s on 16 vCPUs (AMD EPYC).", "r²SCAN+rVV10 single point of a molecule in the DFT code, with a search for lower electronic states (37 atoms): 38 s on 16 vCPUs (AMD EPYC).", "search for the step's paths with the learned potential PET-MAD and D3(BJ), 2 runs (101 atoms): 1,269 to 3,375 s each on 32 vCPUs (AMD EPYC).", "r²SCAN+rVV10 search for saddles and their ends in the DFT code, with the learned potential PET-MAD choosing the steps, 2 runs (101 atoms): 1,859 to 2,751 s each on 32 vCPUs (AMD EPYC).", "rev-vdW-DF2 single point, with a search for lower electronic states, 3 runs (64 to 101 atoms): 276 to 1,140 s each on 16 vCPUs (AMD EPYC, Intel Xeon).", "optB88-vdW single point, with a search for lower electronic states, 3 runs (64 to 101 atoms): 333 to 530 s each on 16 vCPUs (AMD EPYC, Intel Xeon).", "RPBE single point, with a search for lower electronic states, 3 runs (64 to 101 atoms): 356 to 1,408 s each on 16 vCPUs (AMD EPYC, Intel Xeon).", "rev-vdW-DF2 single point of a molecule in the DFT code, with a search for lower electronic states (37 atoms): 112 s on 16 vCPUs (Intel Xeon).", "optB88-vdW single point of a molecule in the DFT code, with a search for lower electronic states (37 atoms): 22 s on 16 vCPUs (AMD EPYC).", "RPBE single point of a molecule in the DFT code, with a search for lower electronic states (37 atoms): 89 s on 16 vCPUs (Intel Xeon).", "rev-vdW-DF2 single points on 3 structures in the DFT code, with a search for lower electronic states, 2 runs (101 atoms): 1,181 to 1,287 s each on 16 vCPUs (AMD EPYC).", "optB88-vdW single points on 3 structures in the DFT code, with a search for lower electronic states, 2 runs (101 atoms): 1,128 to 3,965 s each on 16 vCPUs (AMD EPYC, Intel Xeon).", "RPBE single points on 3 structures in the DFT code, with a search for lower electronic states, 2 runs (101 atoms): 1,069 to 1,184 s each on 16 vCPUs (AMD EPYC).", "r²SCAN+rVV10 force constants by finite differences in the DFT code, 33 runs (37 to 101 atoms): 1,217 to 5,809 s each on 16 vCPUs (AMD EPYC, Intel Xeon)."]}